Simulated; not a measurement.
{"formula": "LaPd2ZnGa", "space_group": "I-4m2", "property": "optical response and colour of a metal", "method": {"name": "r²SCAN", "program": "dft", "known_error": "In our tests on 21 metals, its reflectance near 633 nm missed the measured one by 4 percentage points in the median, but by 19 to 28 in copper, TiN and AuAl₂, and in an earlier test by 38 in VN."}, "notes": ["The spectrum is that of independent particles, without local fields or spin–orbit coupling. The free electrons' damping isn't calculated, but taken as 0.1 eV. The transitions between bands are smeared by 0.1 eV, and their lifetimes, which would smooth peaks and dips, are left out.", "A reflectance is a flat surface's at normal incidence, and the colour is that of its mirror reflection in daylight. They and ε are means over polarisations. The film is free-standing and has that mean ε, and the sunlight is AM1.5G. The sphere is far smaller than the wavelength, and a value for a range is a mean over photon energy.", "r²SCAN misplaces the f levels of La, so the transitions from or to them are unreliable.", "The lowest plasmon is taken as the first energy at which ε₁ rises through zero with an ε₂ under 2, or under 5 if that zero is sharp. The strongest peak of energy loss can lie far higher. Over 8 eV ε₁ often grazes zero, so the plasmon can be many eV wide, and another zero could have counted. Its energy hasn't been tested against measurement."], "values": {"unscreened_plasma_energy_of_free_electrons_eV": 5.46, "least_unscreened_plasma_energy_over_polarisations_eV": 3.85, "polarisation_of_plasmon_and_onset": "across c", "lowest_plasmon_eV": 12.33, "interband_onset_eV": null, "reflectance_percent": {"450 nm": 48, "550 nm": 55, "633 nm": 66, "650 nm": 66}, "permittivity_at_633_nm": {"ε1": -10, "ε2": 12}, "interband_ε2": {"0.5 eV": 91, "0.75 eV": 45, "1 eV": 32, "1.25 eV": 26, "1.5 eV": 17, "2 eV": 11, "3 eV": 10, "5 eV": 4.9}, "plasmonic_quality_−ε1/ε2_at_633_nm": 0.82, "colour_CIELAB": {"L*": 79, "a*": 6, "b*": 8, "C*": 10}, "sunlight_absorbed_by_an_opaque_piece_percent": 33, "daylight_through_a_10_nm_film_percent": 38, "width_of_hyperbolic_range_eV": 0.0, "absorption_of_a_small_sphere_in_water_um2_per_um3": {"400 to 700 nm": 24, "700 to 1350 nm": 4.7}, "mean_interband_ε2_from_800_to_2500_nm": 38}, "structure": {"cell": {"a": 4.256, "c": 10.873}, "sites": [["La", "2a", 0, 0, 0], ["Pd", "4e", 0, 0, 0.3764], ["Zn", "2c", 0, 0.5, 0.25], ["Ga", "2d", 0, 0.5, 0.75]], "relaxed_in": "r²SCAN", "starting_structure": "a calculated one from the Alexandria database"}, "ground_state": {"method": "r²SCAN", "program": "dft", "energy_above_hull_meV_per_atom": 55, "magnetic_order": "none"}, "notes_on_the_results": {"notes": ["The free electrons' plasma energy is 5.46 eV (6.1 across c and 3.9 along c). The plasmon is given for light polarised across c, where the crystal conducts best. With the transitions between bands, the lowest plasmon lies at 12.33 eV, where that polarisation's ε₁ rises through zero and ε₂, with the free electrons' part, is 0.99.", "For light polarised across c, the ε₂ of the transitions between bands is already over 1 at 0.3 eV, the lowest energy that is looked at, so no onset is given. A clear window, in which it stays under 1 just above the plasmon, is looked for only where the plasmon lies under 5 eV.", "At 633 nm, depending on the polarisation, it reflects 67% across c and 64% along c, a contrast of 3 points.", "The absorption of a small sphere of it in water has no strong, clear peak between 0.5 and 5 eV, but rises to 83 μm² per μm³ by 5 eV. The sphere's plasmon needs ε₁ near −3.5 and a small ε₂.", "From 6.93 eV to 7.40 eV, ε₁ is negative for one polarisation and positive for another, and that is the widest of several such stretches. But to count as hyperbolic it has to be larger in size than ε₂ in both, and no such range is 0.05 eV wide. Within that stretch it comes nearest at 7.28 eV, where ε is −0.34 + 3.7i across c and 0.41 + 4.1i along c."]}, "run_times": {"this_property": ["r²SCAN single point with independent-particle optics (5 atoms, 576 k-points, 90 bands, k·p interpolation between the k-points): 42 s on 4 vCPUs (AMD EPYC)."]}}